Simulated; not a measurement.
{"formula": "LuNbO4", "space_group": "C2/c", "property": "core-level shift in X-ray photoemission", "of": {"line": "O 1s", "reference": "IrO₂, in space group 136"}, "method": {"name": "r²SCAN without spin–orbit coupling, with a core electron taken out of one atom in a supercell of 72 atoms, and the valence electrons relaxed (ΔSCF). Our own script subtracts the reference crystal's result", "program": "VASP 6.6.1, with our DFT code and pydefect 0.10.1 for a charged supercell's images", "known_error": "In our tests on 16 lines of oxides with a gap, 11 shifts were 0.4 to 1.5 eV above the measured ones, by 1.1 on average, and the others, which were Ti's and those of the narrow-gap Bi₂O₂Se, were up to 0.8 below them."}, "notes": ["The hole leaves the supercell charged. The screening part includes a correction of +0.47 eV for its periodic images, with the electrons' permittivity of 4.4 to 4.9 that our DFT code gives in r²SCAN.", "Counted from the valence band's top, as the known error's measurements of such crystals are too, a shift tells as much of that top as of the atom's charge. Counted from the Fermi level, as most spectra are, the line would lie higher by up to that top's real distance from the conduction band. The top is r²SCAN's, whose error differs between kinds of state, so a small shift between two crystals with unlike tops may be the functional's.", "The f states of Lu are treated as ordinary bands, without spin–orbit coupling or a correction for their correlation. If they lie at the valence band's top, the energy, which is counted from there, is less sure than usual.", "The sites of O are numbered as the structure lists them, and a value without a site is the mean over its atoms.", "A positive shift is a higher binding energy than the reference's. The initial-state part is from the level's depth in the ground state, and the screening part is positive where the hole is screened less well than in the reference. Satellites, vibrations and surfaces are left out.", "The level's depth is from the crystal's own cell, and the screening part from two runs of the supercell with the same settings, with the hole and without. There the hole's atom is a species of its own, and the others may have softer PAW files.", "The reference was calculated at its measured structure.", "The remaining notes are on the crystal's structure and ground state.", "In a wide-gap oxide of Ti, V, Nb, Ta, Mo or W, the gap in r²SCAN is typically 0 to 15% below the measured edge of absorption, by our tests."], "structure": {"cell": {"a": 7.015, "b": 10.833, "c": 5.054, "beta": 132.18}, "sites": [["Lu", "4e", 0, 0.1282, 0.25], ["Nb", "4e", 0, 0.6098, 0.25], ["O", "8f", 0.1652, 0.2881, 0.6631], ["O", "8f", 0.2498, 0.0324, 0.7931]], "relaxed_in": "r²SCAN", "starting_structure": "a calculated one from the Materials Project"}, "values": {"binding_energy_from_the_valence_band_top_eV": 527.91, "binding_energy_shift_eV": -2.09, "initial_state_part_eV": -3.52, "screening_part_eV": 1.43, "binding_energy_from_the_valence_band_top_by_site_eV": {"O1": 527.89, "O2": 527.93}, "binding_energy_shift_by_site_eV": {"O1": -2.11, "O2": -2.07}, "initial_state_part_by_site_eV": {"O1": -3.54, "O2": -3.51}, "screening_part_by_site_eV": {"O1": 1.43, "O2": 1.43}, "counted_from": "the valence band's top", "reference_counted_from": "the Fermi level"}, "ground_state": {"method": "r²SCAN", "program": "our DFT code", "energy_above_hull_meV_per_atom": 0, "magnetic_order": "none"}, "run_times": {"this_property": ["Our DFT code, r²SCAN DFPT permittivity and Born charges with their ground state (12 atoms, 75 k-points, 144-point k-mesh for the field's response in a reduced basis): 2.7 min on 16 vCPUs (AMD EPYC).", "pydefect, image-charge correction: 2 s on 4 vCPUs (AMD EPYC).", "Its runs, timed or not, include those on its reference."]}}